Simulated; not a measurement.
{"material": "amorphous SiO₂/largely crystalline HfO₂ with an oxide layer of 50% Sc and 50% Sr", "family": "dipole layers between amorphous silica and largely crystalline hafnia", "design": {"dopant": "Sr", "codopant": "Sc", "share": 50}, "added_cations_1e14_per_cm2": {"Sc": 3.63, "Sr": 3.63}, "method": "Learned potentials made this structure. NEP89 quenched the two films, and PET-MAD relaxed them, and then, with every mass set to 25 u, melted the middle of the stack at 5000 K, held it at 3200 K for 4.5 ps, cooled it to 1400 K in 9 ps and then to 100 K, and relaxed it. r²SCAN at 500 eV (PAW, Γ point, dipole correction) then relaxed it for up to 12 steps, towards 0.12 eV/Å. Atoms tagged 0 stayed where the potentials put them, and those tagged 2 moved as one body. The undoped stacks' and crystalline oxides' values were calculated beforehand in the DFT code, with the same PAW files. A threshold shift is the vacuum step of a blank, which is the same stack with a layer of HfO₂, less this stack's.", "check_against_measurements": "This method missed its check: for six elements, differences between mean shifts were 0.32 V off, where 0.25 was allowed and predicting no change gives 0.44. That supports a large change's direction, and not its size. The other quantities are unchecked. Measured with Sc alone, in other stacks: −0.05 V for a whole film of its oxide, with fixed charge taken out (Adachi et al., ECS Transactions 11(4), 157, 2007). Measured with Sr alone, in other stacks: the most negative of five caps of unknown dose (Kirsch et al., Applied Physics Letters, 2008), whose shifts were 0.25 to 0.6 V in size (Sivasubramani et al., VLSI Symposium 2007).", "limits": "There is no silicon channel, gate metal or fixed charge, and the layer was put at the interface by hand. The potentials have no explicit long-range electrostatics. PET-MAD's energies favour large dipoles more than r²SCAN's do, so it probably exaggerates differences between layers. The slab's free faces can set its gap. The melt's height is fixed by an assumed volume for each oxide, which the added thickness mostly repeats.", "note": "This is one small glass. Its step scatters from glass to glass by 0.6 to 1.2 V, depending on the layer, so only the mean of many is a prediction. A state's shares are as the DFT code divides it among the atoms, and another division would give other shares.", "zero_of_the_shifts": "The blank only adds HfO₂ to HfO₂, which should shift nothing, yet its vacuum step lies 0.26 ± 0.05 V from that of the stack with no layer, for an unknown cause. So the zero of these shifts is unsure by about that much, and those from the blank were mostly more negative than the measured ones.", "threshold_shift_of_all_cells_V": {"mean": -0.715, "standard_error": 0.079, "cells": 128, "mean_from_the_stack_with_no_layer": -0.45}, "r2SCAN": {"vacuum_step_hafnia_less_silica_eV": -0.532, "slab_gap_eV": 3.904, "highest_filled_state_shares": {"O": 0.95, "Si": 0.0, "Hf": 0.04, "Sr": 0.0, "Sc": 0.0}, "lowest_empty_state_shares": {"O": 0.55, "Si": 0.07, "Hf": 0.13, "Sr": 0.12, "Sc": 0.12}, "threshold_shift_V": -0.494, "largest_force_left_eV_per_angstrom": 0.078, "dopants": {"Sc": {"effective_coordination_number": 4.97, "oxygen_bond_angstrom": 2.06, "share_of_its_oxygens_on_Si": 0.12, "share_of_its_oxygens_on_Hf": 0.81}, "Sr": {"effective_coordination_number": 4.19, "oxygen_bond_angstrom": 2.462, "share_of_its_oxygens_on_Si": 0.29, "share_of_its_oxygens_on_Hf": 0.64}}, "Si_O_Si_bridges": 46, "oxygens_on_one_Si": 4, "O_O_bonds": 0}, "structure_from_the_learned_potentials": {"cell_angstrom": [10.5, 10.5, 29.0], "elements": "O Si O Si O O O O O O Si O Si O O O O Si O Si O O O Si O O Si O O O O Si Si Si O O Si O Si O O O O O O O Si Si Si O Si O Si Si O Si O O O O Si O Si Si O O O O O O Si O O Hf O O O O O O O Hf O O Hf O O Hf Hf Hf Hf O O O O O Hf O O O O O Hf O Hf Hf Hf O Hf O Hf Hf O O O Hf O Hf Hf O O O O Hf O O O O O O Hf O O Hf O O Hf O O Hf Hf O O O O Sr O O Sr Sr Sc O Sc O O O O O Sc O Sr Sc", "tags": "100011000101101101011011100110011111000111001110001001111000010000000100112112122211122211122211212112212121122112112112212212222112221121122211111111111111111111", "positions_angstrom": [[0.908, 3.743, 9.948], [8.499, 0.38, 6.508], [6.005, 5.307, 8.1], [9.253, 5.872, 7.042], [6.282, 1.913, 12.195], [6.817, 3.697, 10.208], [2.183, 1.842, 8.288], [8.112, 10.235, 7.951], [0.698, 2.908, 6.368], [6.194, 8.946, 9.327], [9.8, 2.844, 7.215], [9.257, 5.291, 10.402], [1.039, 2.184, 9.412], [5.594, 0.103, 7.481], [3.023, 3.179, 11.884], [9.569, 2.419, 14.656], [1.512, 9.627, 7.957], [6.331, 8.386, 10.82], [10.091, 1.973, 8.552], [9.026, 6.849, 9.969], [4.304, 3.974, 9.721], [7.318, 10.379, 5.496], [6.469, 0.938, 9.85], [3.944, 4.336, 11.251], [8.202, 10.21, 15.993], [7.854, 5.862, 6.21], [1.434, 7.113, 6.193], [9.575, 4.948, 14.431], [3.03, 8.223, 9.83], [1.994, 0.681, 5.928], [9.397, 4.352, 7.581], [0.578, 7.301, 12.053], [9.249, 3.621, 13.554], [2.762, 1.546, 11.835], [0.78, 5.69, 11.924], [4.978, 7.685, 11.495], [5.011, 2.874, 6.293], [5.503, 6.865, 5.992], [4.252, 7.87, 6.0], [7.626, 7.394, 10.723], [2.16, 7.896, 12.086], [1.538, 1.333, 10.725], [9.069, 6.907, 8.306], [4.816, 9.271, 5.284], [10.247, 7.699, 10.668], [4.976, 10.05, 15.894], [6.604, 3.48, 11.843], [2.5, 8.381, 8.349], [2.096, 2.129, 6.684], [8.59, 2.023, 6.485], [3.391, 7.381, 11.138], [5.71, 4.23, 5.712], [5.738, 3.947, 8.976], [0.035, 4.52, 11.083], [7.747, 3.83, 12.914], [5.751, 0.697, 11.29], [10.129, 3.408, 12.192], [1.685, 7.072, 7.813], [0.053, 6.23, 6.075], [9.991, 10.393, 6.202], [1.025, 9.971, 6.427], [5.299, 4.408, 12.164], [6.66, 10.376, 8.663], [6.28, 5.552, 6.499], [3.852, 8.416, 7.467], [5.303, 1.534, 5.411], [3.381, 3.003, 6.258], [5.571, 2.79, 7.837], [1.128, 8.597, 5.598], [4.129, 0.766, 11.239], [5.718, 0.02, 5.858], [2.946, 6.941, 5.508], [6.826, 6.255, 15.01], [8.131, 9.266, 18.296], [6.407, 9.281, 21.896], [2.472, 7.702, 17.526], [1.057, 7.85, 19.658], [6.405, 4.034, 21.897], [10.432, 2.418, 17.517], [8.158, 3.708, 23.708], [8.157, 8.959, 23.709], [4.655, 5.148, 22.191], [9.73, 7.925, 17.724], [1.142, 0.038, 19.968], [10.018, 1.422, 19.567], [9.906, 9.282, 21.892], [1.164, 1.266, 23.656], [8.156, 10.397, 22.182], [1.389, 3.983, 18.435], [2.789, 1.257, 19.499], [6.197, 4.692, 15.994], [9.909, 1.307, 21.701], [4.658, 1.266, 23.655], [2.903, 4.035, 21.898], [6.078, 3.071, 18.731], [9.854, 10.499, 18.125], [4.658, 10.396, 22.183], [4.684, 0.469, 19.931], [1.154, 3.706, 23.716], [1.38, 4.556, 16.245], [9.877, 5.034, 18.117], [6.406, 6.558, 21.706], [2.906, 7.812, 23.287], [8.099, 5.421, 20.08], [2.906, 2.559, 23.283], [7.795, 4.126, 18.586], [9.907, 2.561, 23.284], [6.454, 5.568, 17.882], [1.124, 9.19, 18.064], [1.152, 8.959, 23.71], [1.156, 5.146, 22.19], [9.869, 6.663, 19.492], [0.767, 9.912, 16.09], [2.909, 1.312, 21.695], [8.148, 0.051, 20.02], [2.919, 6.739, 19.578], [4.652, 3.706, 23.711], [6.211, 6.844, 19.486], [2.731, 6.087, 16.252], [9.909, 4.031, 21.897], [8.149, 1.269, 23.653], [1.141, 5.339, 20.043], [1.162, 6.518, 23.659], [1.155, 10.398, 22.182], [2.914, 5.311, 18.192], [2.911, 6.562, 21.703], [2.905, 9.286, 21.901], [9.906, 6.558, 21.706], [8.158, 6.518, 23.661], [2.501, 1.051, 13.323], [6.527, 1.448, 19.647], [6.404, 1.308, 21.697], [4.658, 8.955, 23.709], [6.407, 7.81, 23.288], [7.969, 3.79, 16.61], [2.87, 2.588, 18.03], [9.907, 7.814, 23.285], [4.67, 5.606, 20.138], [4.497, 8.052, 19.433], [6.404, 2.56, 23.281], [8.158, 5.148, 22.188], [4.656, 6.515, 23.665], [3.126, 7.378, 14.82], [8.382, 2.563, 19.709], [6.521, 0.326, 17.976], [9.057, 7.26, 15.255], [6.358, 9.728, 11.817], [4.231, 4.918, 15.764], [3.359, 2.545, 15.582], [5.333, 8.006, 14.483], [9.919, 3.938, 16.175], [1.134, 2.595, 19.908], [6.449, 0.834, 15.997], [6.438, 8.244, 17.822], [2.854, 10.306, 18.081], [3.28, 5.79, 11.147], [10.446, 7.902, 13.378], [8.127, 7.853, 19.734], [4.787, 9.521, 17.975], [5.764, 2.646, 15.533], [1.92, 9.335, 14.143], [9.884, 0.775, 16.178]]}, "structure_after_r2SCAN": {"cell_angstrom": [10.5, 10.5, 29.0], "elements": "O Si O Si O O O O O O Si O Si O O O O Si O Si O O O Si O O Si O O O O Si Si Si O O Si O Si O O O O O O O Si Si Si O Si O Si Si O Si O O O O Si O Si Si O O O O O O Si O O Hf O O O O O O O Hf O O Hf O O Hf Hf Hf Hf O O O O O Hf O O O O O Hf O Hf Hf Hf O Hf O Hf Hf O O O Hf O Hf Hf O O O O Hf O O O O O O Hf O O Hf O O Hf O O Hf Hf O O O O Sr O O Sr Sr Sc O Sc O O O O O Sc O Sr Sc", "tags": "100011000101101101011011100110011111000111001110001001111000010000000100112112122211122211122211212112212121122112112112212212222112221121122211111111111111111111", "positions_angstrom": [[0.931, 3.782, 9.862], [8.499, 0.38, 6.508], [6.005, 5.307, 8.1], [9.253, 5.872, 7.042], [6.216, 1.9, 12.173], [6.798, 3.675, 10.181], [2.183, 1.842, 8.288], [8.112, 10.235, 7.951], [0.698, 2.908, 6.368], [6.219, 8.94, 9.308], [9.8, 2.844, 7.215], [9.26, 5.319, 10.356], [1.028, 2.203, 9.389], [5.594, 0.103, 7.481], [2.935, 3.197, 11.791], [9.369, 2.488, 14.45], [1.512, 9.627, 7.957], [6.334, 8.381, 10.807], [10.091, 1.973, 8.552], [9.045, 6.882, 9.963], [4.282, 3.979, 9.667], [7.318, 10.379, 5.496], [6.432, 0.939, 9.836], [3.875, 4.345, 11.183], [7.79, 10.324, 15.641], [7.854, 5.862, 6.21], [1.434, 7.113, 6.193], [9.472, 5.027, 14.175], [3.025, 8.254, 9.825], [1.994, 0.681, 5.928], [9.397, 4.352, 7.581], [0.619, 7.308, 12.021], [9.162, 3.68, 13.351], [2.695, 1.565, 11.776], [0.798, 5.69, 11.872], [4.995, 7.641, 11.405], [5.011, 2.874, 6.293], [5.503, 6.865, 5.992], [4.252, 7.87, 6.0], [7.665, 7.434, 10.727], [2.186, 7.907, 12.074], [1.47, 1.326, 10.688], [9.069, 6.907, 8.306], [4.816, 9.271, 5.284], [10.287, 7.715, 10.635], [4.522, 10.444, 15.63], [6.508, 3.463, 11.792], [2.5, 8.381, 8.349], [2.096, 2.129, 6.684], [8.59, 2.023, 6.485], [3.402, 7.389, 11.12], [5.71, 4.23, 5.712], [5.738, 3.947, 8.976], [0.047, 4.548, 11.0], [7.665, 3.886, 12.775], [5.689, 0.687, 11.263], [10.082, 3.402, 12.04], [1.685, 7.072, 7.813], [0.053, 6.23, 6.075], [9.991, 10.393, 6.202], [1.025, 9.971, 6.427], [5.211, 4.387, 12.109], [6.66, 10.376, 8.663], [6.28, 5.552, 6.499], [3.852, 8.416, 7.467], [5.303, 1.534, 5.411], [3.381, 3.003, 6.258], [5.571, 2.79, 7.837], [1.128, 8.597, 5.598], [4.066, 0.771, 11.209], [5.718, 0.02, 5.858], [2.946, 6.941, 5.508], [6.679, 6.296, 14.679], [7.719, 9.496, 17.922], [6.006, 9.546, 21.539], [1.94, 7.859, 17.154], [0.646, 8.094, 19.365], [6.003, 4.299, 21.54], [10.145, 2.571, 17.239], [7.756, 3.973, 23.351], [7.756, 9.225, 23.352], [4.254, 5.414, 21.834], [9.338, 8.131, 17.415], [0.723, 0.27, 19.617], [9.634, 1.655, 19.205], [9.504, 9.548, 21.535], [0.762, 1.531, 23.299], [7.754, 10.662, 21.826], [1.082, 4.196, 18.137], [2.385, 1.466, 19.174], [5.905, 4.786, 15.613], [9.508, 1.573, 21.344], [4.256, 1.531, 23.298], [2.502, 4.3, 21.541], [5.691, 3.294, 18.345], [9.436, 10.701, 17.769], [4.256, 10.661, 21.826], [4.301, 0.689, 19.552], [0.753, 3.971, 23.359], [1.063, 4.732, 15.993], [9.482, 5.242, 17.771], [6.005, 6.824, 21.349], [2.504, 8.077, 22.93], [7.706, 5.673, 19.73], [2.504, 2.824, 22.926], [7.405, 4.361, 18.254], [9.505, 2.827, 22.927], [6.107, 5.793, 17.496], [0.706, 9.386, 17.754], [0.75, 9.224, 23.353], [0.755, 5.412, 21.833], [9.466, 6.886, 19.145], [0.389, 10.041, 15.763], [2.507, 1.577, 21.338], [7.756, 0.291, 19.661], [2.51, 6.994, 19.236], [4.251, 3.971, 23.354], [5.802, 7.065, 19.093], [2.485, 6.198, 15.97], [9.508, 4.296, 21.54], [7.748, 1.534, 23.296], [0.76, 5.59, 19.678], [0.761, 6.784, 23.302], [0.754, 10.664, 21.825], [2.621, 5.528, 17.892], [2.509, 6.827, 21.346], [2.503, 9.552, 21.544], [9.504, 6.823, 21.349], [7.757, 6.783, 23.304], [2.392, 1.121, 13.261], [6.159, 1.698, 19.299], [6.003, 1.574, 21.34], [4.256, 9.221, 23.352], [6.006, 8.075, 22.931], [7.634, 3.867, 16.314], [2.553, 2.812, 17.755], [9.505, 8.079, 22.928], [4.287, 5.868, 19.785], [4.09, 8.287, 19.015], [6.003, 2.826, 22.924], [7.757, 5.413, 21.831], [4.255, 6.781, 23.308], [3.247, 7.518, 14.722], [7.998, 2.8, 19.354], [6.174, 0.571, 17.633], [8.931, 7.299, 15.022], [6.297, 9.732, 11.795], [3.925, 4.94, 15.526], [3.06, 2.614, 15.311], [5.422, 8.279, 14.735], [9.608, 4.068, 15.966], [0.757, 2.825, 19.598], [6.12, 1.075, 15.656], [6.007, 8.491, 17.35], [2.439, 10.517, 17.74], [3.24, 5.805, 11.067], [10.492, 7.898, 13.346], [7.676, 8.091, 19.344], [4.392, 9.851, 17.688], [5.484, 2.814, 15.055], [1.968, 9.421, 14.164], [9.523, 0.88, 15.826]]}, "run_times": ["melt and quench of 2 cells with the learned potential PET-MAD, 64 runs (162 atoms): 1,805 to 4,701 s each on 4 vCPUs (AMD EPYC, Intel Xeon).", "r²SCAN relaxation, 128 runs (162 atoms): 118 to 1,779 s each on 16 vCPUs (AMD EPYC, Intel Xeon).", "HSE06 single point, 4 runs (162 atoms): 430 to 992 s each on 16 vCPUs (AMD EPYC, Intel Xeon)."]}